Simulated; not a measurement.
{"formula": "V5W4Pd", "space_group": "P4/mmm", "property": "magnetic ground state among collinear orders", "method": {"name": "r²SCAN", "program": "dft", "known_error": "On metals of V to Ni other than oxides and halides in our tests, it told rightly whether a magnet has a net moment or is an antiferromagnet in 82 of 96, made strong magnets' net moments 14% too large on average, and gave moments to 13 of 22 that have no magnetic order. Its competing phases and elements may have used any of our builds. Put on one zero, their energies agreed within 0.13 meV per atom in nine of ten, but about one magnetic run in fifty ended in another state."}, "notes": ["The moments are spins alone, and a site's is that within a sphere whose radius is about 0.4 of its atom's shortest bond.", "A label such as V2 counts that element's sites, in the structure's order.", "The values with spin–orbit coupling rest on a further run, with no atom moved and the spins started along c. All the others leave it out.", "The polarisation is averaged over about 0.1 eV.", "Moments that are too large can reverse the polarisation's sign, as they do in iron.", "In our tests r²SCAN made most magnetic metals' net moments too large, a few by over half. A weak moment can be several times too large, and even a large one may not be real."], "caution": "Some of these results are doubtful; see the notes after them.", "values": {"magnetic_order": "ferromagnetic", "kind_of_order_is_decided_in_this_method": false, "net_moment_μB_per_formula_unit": 1.56, "magnetisation_T": 0.13, "site_moments_μB": {"V2": -0.11, "V3": 0.84, "W1": 0.03, "W2": -0.1, "Pd": 0.12}, "spin_polarisation_at_fermi_level_percent": 32, "with_spin_orbit": {"sizes_of_spin_moments_μB": {"V": {"from": 0.01, "to": 0.85}}, "net_spin_moment_μB_per_formula_unit": 1.64}, "without_it_on_the_same_k_points": {"sizes_of_spin_moments_μB": {"V": {"from": 0.03, "to": 0.86}}, "net_spin_moment_μB_per_formula_unit": 1.62}, "list_of_orders": [{"order": "spins opposed in none of the V3–V3 pairs at 3.07 Å, none at 3.21 Å and all at 12.11 Å", "energy_meV_per_magnetic_atom": -2.0}, {"order": "parallel spins", "energy_meV_per_magnetic_atom": 0}, {"order": "spins opposed in all of the V3–V3 pairs at 3.07 Å, none at 3.21 Å and none at 12.11 Å", "energy_meV_per_magnetic_atom": 4.5}, {"order": "spins opposed in all of the V3–V3 pairs at 3.07 Å, none at 3.21 Å and all at 12.11 Å", "energy_meV_per_magnetic_atom": 6.4}]}, "structure": {"cell": {"a": 3.074, "c": 15.307}, "sites": [["V", "1a", 0, 0, 0], ["V", "2g", 0, 0, 0.2006], ["V", "2g", 0, 0, 0.3955], ["W", "2h", 0.5, 0.5, 0.0997], ["W", "2h", 0.5, 0.5, 0.3007], ["Pd", "1d", 0.5, 0.5, 0.5]], "relaxed_in": "r²SCAN", "starting_structure": "a calculated one from the Alexandria database"}, "ground_state": {"method": "r²SCAN", "program": "dft", "energy_above_hull_meV_per_atom": 44}, "notes_on_the_results": {"notes": ["By their coarse meshes of k-points, the list's energies can be several meV off.", "The magnetic order is undecided, since the lowest states are too close to rank with confidence. One of them has opposed spins and no net moment, and the values are for another.", "This is the lowest state found from 14 collinear starts. The list's distances and energies, per magnetic atom, are from rougher runs with fewer k-points, on the structure relaxed from parallel spins. With the two compared states relaxed and with the full k-points, the best other state lies 2.3 meV per magnetic atom higher. The list leaves out further states, from +18.5 up. The atoms that count as magnetic here are 2/5 of the V."]}}